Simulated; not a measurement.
{"formula": "Y2O3", "space_group": "Ia-3", "property": "a dopant's or impurity's charge states, levels and formation energy", "of": {"defect": "Ag on Y's site", "site": ["Y", "8a", 0, 0, 0]}, "series": ["Guests on Y's site in Y2O3 (Ia-3)", "Ag on Y's site in different crystals"], "results": {"r²SCAN": {"method": {"name": "r²SCAN supercell at one k-point, searched from several starting structures in PBEsol, corrected for its size, and set against HSE06's band edges, with the energies of the states that are stable or nearly so from a larger supercell of 160 atoms", "program": "VASP 6.6.1 for the supercells and the alignment of the band edges, and our DFT code for the host's permittivities, gap in HSE06 and competing phases, with our own scripts for the search, the relaxations and the size correction", "known_error": "As it's run here, against 33 measured levels of 4d and 5d metals on a site (21 in Si or Ge), this method was 0.18 eV off on average, or 14% of the gap (35% at worst), and mostly too high, where guessing mid-gap is 26% off. Any that it didn't find in the gap (5) count as at its edge. That passed our mark. The tests of the method as it's run here weren't blind: the calculation, and our rules for which values count, were refined after results on those cases had been seen, though nothing was fitted to them. Formation energies were checked only for 8 interstitial 3d metals in Si, and were 0.43 eV (16%) from measured ones on average, and mostly too low.", "formation_energies": "They are VASP's, all lowered by 0.03 eV, which is our DFT code's difference from it on single points at a charge of −2, each with its own elements. That is because VASP's PAW files here are lighter."}, "values": {"host_band_gap_in_HSE06_eV": 5.65, "stable_charges": [2, 1, 0, -1, -2], "transition_levels": [{"charges": "+2/+1", "above_valence_band_eV": 0.84, "below_conduction_band_eV": 4.81}, {"charges": "+1/0", "above_valence_band_eV": 1.27, "below_conduction_band_eV": 4.39}, {"charges": "0/-1", "above_valence_band_eV": 2.03, "below_conduction_band_eV": 3.62}, {"charges": "-1/-2", "above_valence_band_eV": 2.65, "below_conduction_band_eV": 3.0}], "formation_energy_with_fermi_level_at_valence_band_top_eV": {"+2": 0.35, "+1": 1.2, "0": 2.46, "-1": 4.5, "-2": 7.15, "-3": 12.96, "-4": 18.47}, "formation_energy_with_fermi_level_in_mid_gap_eV": 1.5, "growth_for_these_energies": {"favours_the_defect": "most", "chemical_potentials_from_elements_at_0_K_eV": {"Ag": 0.0, "Y": -8.04}, "in_equilibrium_with": ["elemental Ag", "O₂ gas at 1000 K and 1 bar"]}, "unpaired_electrons": {"+2": 0, "+1": 1, "0": null, "-1": 1, "-2": 0}, "capture_of_a_carrier": {"charge_before": -1, "captures": "electron", "zero_phonon_line_eV": 3.0, "relaxation_energy_eV": 1.14, "mean_phonon_energy_meV": 52, "huang_rhys_factor": 21.8, "classical_barrier_to_nonradiative_capture_eV": 0.76, "emission_peak_if_radiative_eV": 1.86, "emission_width_at_300_K_eV": 0.66}}, "bader_charges": {"method": "Bader's partition of r²SCAN's density in our DFT code, on VASP's structures and spins, in units of e. They are usually much smaller than formal charges.", "by_the_cell's_charge": {"+2": {"guest": 1.49, "atom_that_it_replaces": 2.22, "nearest_neighbours": [{"element": "O", "count": 6, "mean_charge": -1.17, "in_the_perfect_crystal": -1.47}]}, "+1": {"guest": 1.32, "atom_that_it_replaces": 2.22, "nearest_neighbours": [{"element": "O", "count": 6, "mean_charge": -1.24, "in_the_perfect_crystal": -1.47}]}, "0": {"guest": 1.14, "atom_that_it_replaces": 2.22, "nearest_neighbours": [{"element": "O", "count": 6, "mean_charge": -1.31, "in_the_perfect_crystal": -1.47}]}, "−1": {"guest": 0.93, "atom_that_it_replaces": 2.22, "nearest_neighbours": [{"element": "O", "count": 6, "mean_charge": -1.38, "in_the_perfect_crystal": -1.47}]}, "−2": {"guest": 0.59, "atom_that_it_replaces": 2.22, "nearest_neighbours": [{"element": "O", "count": 6, "mean_charge": -1.43, "in_the_perfect_crystal": -1.47}]}}}, "second_code": {"method": "Our DFT code repeated the stable states in r²SCAN as single points on VASP's structures and spins, with its own PAW files and its own energies of the elements. It then searched each for a lower electronic state, with the spin free and the atoms held. The structures, the band edges, any change in a larger supercell and any hydrogen-like estimate are taken from the first calculation, so those aren't checked.", "levels_above_valence_band": {"(+2/+1)": {"VASP_eV": 0.84, "dft_eV": 0.88, "difference_as_percent_of_the_gap": 0.7}, "(+1/0)": {"VASP_eV": 1.27, "dft_eV": 1.28, "difference_as_percent_of_the_gap": 0.3}, "(0/−1)": {"VASP_eV": 2.03, "difference_as_percent_of_the_gap": 0.1}, "(−1/−2)": {"VASP_eV": 2.65, "dft_eV": 2.65, "difference_as_percent_of_the_gap": -0.2}}, "formation_energy_from_the_elements_in_mid_gap": {"VASP_eV": 9.57, "dft_eV": 9.54, "difference_as_percent": -0.3}, "search_by_charge": {"+2": "It found no state more than 0.05 eV lower.", "+1": "It found no state more than 0.05 eV lower.", "0": "It found no state more than 0.05 eV lower.", "−1": "It found no state more than 0.05 eV lower.", "−2": "It found no state more than 0.05 eV lower."}}, "g0w0": {"method": "Our DFT code ran G₀W₀ from r²SCAN, without spin–orbit coupling, on the host's own cell, with a k-mesh of 2×2×2, and on the defect's closed shells, with the supercell's 80 sites and one k-point. A closed shell's quasiparticle gives the level with the atoms held, and our own code corrects that for the cell's size, taking its charge as a point. VASP's energy of the relaxation that follows is added where an electron leaves, and subtracted where one arrives. A level that takes several electrons at once is the mean of its steps. These levels weren't converged in the cell's size or checked against measurements, and a d or f level can depend strongly on the functional from which G₀W₀ starts.", "host's_gap_eV": 6.19, "levels": {"(+2/+1)": {"r²SCAN's_level_as_percent_of_HSE06's_gap": 15, "G₀W₀'s_level_above_its_valence_band_eV": 0.87, "as_percent_of_its_gap": 14, "steps": [{"from_charge": 2, "to_charge": 1, "G₀W₀'s_level_with_the_atoms_held_eV": 1.79, "r²SCAN's_relaxation_energy_eV": 0.92, "change_in_a_larger_supercell_eV": 0.01}]}, "(−1/−2)": {"r²SCAN's_level_as_percent_of_HSE06's_gap": 47, "G₀W₀'s_level_above_its_valence_band_eV": 2.65, "as_percent_of_its_gap": 43, "steps": [{"from_charge": -2, "to_charge": -1, "G₀W₀'s_level_with_the_atoms_held_eV": 1.61, "r²SCAN's_relaxation_energy_eV": 1.03, "change_in_a_larger_supercell_eV": 0.01}]}}}}, "HSE06": {"method": {"name": "HSE06 supercell at one k-point, with the atoms relaxed from where r²SCAN left them after a search in PBEsol, and also from where the other hybrid did, and corrected for its size, with r²SCAN's changes of energy in a larger supercell of 160 atoms", "program": "Our DFT code, after the semilocal runs in VASP 6.6.1, with our own scripts for the search, the relaxations and the size correction", "known_error": "As it's run here, against 33 measured levels of 4d and 5d metals on a site (21 in Si or Ge), this method was 0.12 eV off on average, or 10% of the gap (32% at worst), and mostly too high, where guessing mid-gap is 26% off. Any that it didn't find in the gap (6) count as at its edge. That passed our mark. The tests of the method as it's run here weren't blind: the calculation, and our rules for which values count, were refined after results on those cases had been seen, though nothing was fitted to them."}, "values": {"host_band_gap_eV": 5.65, "stable_charges": [2, 1, 0, -1, -2], "transition_levels": [{"charges": "+2/+1", "above_valence_band_eV": 0.59, "below_conduction_band_eV": 5.07}, {"charges": "+1/0", "above_valence_band_eV": 1.02, "below_conduction_band_eV": 4.64}, {"charges": "0/-1", "above_valence_band_eV": 1.72, "below_conduction_band_eV": 3.94}, {"charges": "-1/-2", "above_valence_band_eV": 2.39, "below_conduction_band_eV": 3.27}]}}, "DD-RSH-CAM": {"method": {"name": "DD-RSH-CAM supercell at one k-point, with the atoms relaxed from where r²SCAN left them after a search in PBEsol, and also from where the other hybrid did, and corrected for its size, with r²SCAN's changes of energy in a larger supercell of 160 atoms", "program": "Our DFT code, after the semilocal runs in VASP 6.6.1, with our own scripts for the search, the relaxations and the size correction", "known_error": "As it's run here, against 31 measured levels of 4d and 5d metals on a site (21 in Si or Ge), this method was 0.17 eV off on average, or 13% of the gap (32% at worst), and mostly too high, where guessing mid-gap is 25% off. Any that it didn't find in the gap (6) count as at its edge. That passed our mark. It gave no value for 2 more. The tests of the method as it's run here weren't blind: the calculation, and our rules for which values count, were refined after results on those cases had been seen, though nothing was fitted to them."}, "values": {"host_band_gap_eV": 7.08, "stable_charges": [2, 1, 0, -1, -2, -4], "transition_levels": [{"charges": "+2/+1", "above_valence_band_eV": 1.78, "below_conduction_band_eV": 5.31}, {"charges": "+1/0", "above_valence_band_eV": 1.9, "below_conduction_band_eV": 5.18}, {"charges": "0/-1", "above_valence_band_eV": 2.46, "below_conduction_band_eV": 4.62}, {"charges": "-1/-2", "above_valence_band_eV": 3.17, "below_conduction_band_eV": 3.91}, {"charges": "-2/-4", "above_valence_band_eV": 6.86, "below_conduction_band_eV": 0.22}], "capture_of_a_carrier": {"charge_before": -1, "captures": "electron", "zero_phonon_line_eV": 3.91, "relaxation_energy_eV": 1.51, "mean_phonon_energy_meV": 56, "huang_rhys_factor": 27.2, "classical_barrier_to_nonradiative_capture_eV": 0.95, "emission_peak_if_radiative_eV": 2.39, "emission_width_at_300_K_eV": 0.77}}}}, "formation_energy_from_the_elements_in_mid_gap": {"about": "The guest comes from its element at 0 K, and any atom that it replaces returns to its own, so no compound limits their chemical potentials. The Fermi level is in the middle of HSE06's gap, and each method has its own lowest charge there. The elements have r²SCAN's structures and magnetic orders in each method, but for weak moments and moves worth under 0.05 eV, and any change that r²SCAN found in a larger supercell is added in each. Unless it's noted otherwise, the r²SCAN and rev-vdW-DF2 values are VASP's, shifted by our DFT code's difference from it on single points in r²SCAN. The HSE06 value comes from the same code and supercells as its levels, with no dispersion forces. The rev-vdW-DF2 value comes from single points in VASP on r²SCAN's structures and spins, at each charge within 0.5 eV of the lowest in r²SCAN. HSE06's and rev-vdW-DF2's formation energies haven't been checked against measurements. HSE06's value rests on elemental Y, and a hybrid is poorly suited to a metal with partly filled d bands.", "r²SCAN": {"program": "VASP, shifted towards our DFT code", "charge": -2, "energy_eV": 9.54}, "HSE06": {"program": "our DFT code", "charge": -2, "energy_eV": 9.45, "by_charge_with_fermi_level_at_valence_band_top_eV": {"+2": 9.4, "+1": 9.99, "0": 11.0, "−1": 12.72, "−2": 15.11}}, "rev-vdW-DF2": {"program": "VASP, shifted towards our DFT code", "charge": -2, "energy_eV": 9.08}, "agreement": {"on_the_sign": "they agree", "spread_eV": 0.46, "spread_as_percent_of_the_mean_size": 5}}, "explaining_quantities": {"about": "These are for the first supercell, and the charges that came out stable, except those whose energy is only an estimate. Each functional relaxes from the last one's structure, and stops once it's predicted to gain under 8 meV more (16 in r²SCAN, after its first step), so distances may be a few hundredths of an Å off its own minimum, or still the last one's. One k-point can split bonds that should be equal, by as much as 6% for a soft centre in a narrow gap, and so a splitting of that size doesn't show a real distortion. A guest's move off its site may be false too. Orbitals are Kohn–Sham ones at the supercell's one k-point, which misses the band edges, and count from that functional's own valence-band top with no correction for the cell's charge, so they aren't transition levels. The nearest atoms needn't all be bonded.", "host_band_edges_on_r²SCAN's_structure_with_the_mean_potentials_aligned": {"r²SCAN": {"valence_band_top_eV": 0.0, "conduction_band_bottom_eV": 4.67}, "HSE06": {"valence_band_top_eV": -0.74, "conduction_band_bottom_eV": 4.92}}, "host_static_permittivity_in_r²SCAN_principal_values": [12.8, 12.8, 12.8], "r²SCAN": {"moments_and_shares": "within VASP's atomic spheres", "nearest_atoms_of_the_replaced_atom_Å": {"O": [2.28, 2.28, 2.28, 2.28, 2.28, 2.28]}, "by_charge": {"+2": {"no_atom_moved_in_this_functional": true, "nearest_atoms_Å": {"O": [2.08, 2.08, 2.08, 2.08, 2.08, 2.09]}, "guest_off_its_site_Å": 0.01, "largest_move_of_a_host_atom_Å": 0.21, "the_cell's_moment_μB": 0, "highest_filled_orbital": {"eV": -0.12, "percent_on_the_guest": 0}, "lowest_empty_orbital": {"eV": 0.72, "percent_on_the_guest": 33}}, "+1": {"no_atom_moved_in_this_functional": true, "nearest_atoms_Å": {"O": [2.1, 2.1, 2.1, 2.1, 2.34, 2.35]}, "guest_off_its_site_Å": 0.0, "largest_move_of_a_host_atom_Å": 0.2, "the_cell's_moment_μB": 1, "moment_on_the_guest_μB": 0.26, "highest_filled_orbital": {"eV": 0.11, "percent_on_the_guest": 25}, "lowest_empty_orbital": {"eV": 0.97, "percent_on_the_guest": 31}}, "0": {"is_settled": false, "no_atom_moved_in_this_functional": true, "nearest_atoms_Å": {"O": [2.28, 2.27, 2.28, 2.28, 2.28, 2.28]}, "guest_off_its_site_Å": 0.0, "largest_move_of_a_host_atom_Å": 0.03, "the_cell's_moment_μB": 2, "moment_on_the_guest_μB": 0.66, "highest_filled_orbital": {"eV": 0.34, "percent_on_the_guest": 31}, "lowest_empty_orbital": {"eV": 1.42, "percent_on_the_guest": 40}}, "-1": {"no_atom_moved_in_this_functional": true, "nearest_atoms_Å": {"O": [2.28, 2.28, 2.3, 2.3, 2.58, 2.6]}, "guest_off_its_site_Å": 0.01, "largest_move_of_a_host_atom_Å": 0.31, "the_cell's_moment_μB": 1, "moment_on_the_guest_μB": 0.42, "highest_filled_orbital": {"eV": 0.9, "percent_on_the_guest": 40}, "lowest_empty_orbital": {"eV": 1.72, "percent_on_the_guest": 49}}, "-2": {"no_atom_moved_in_this_functional": true, "nearest_atoms_Å": {"O": [2.48, 2.49, 2.49, 2.55, 2.55, 2.58]}, "guest_off_its_site_Å": 0.08, "largest_move_of_a_host_atom_Å": 0.26, "the_cell's_moment_μB": 0, "highest_filled_orbital": {"eV": 1.46, "percent_on_the_guest": 60}, "lowest_empty_orbital": {"eV": 5.01, "percent_on_the_guest": 10}}}}, "HSE06": {"moments_and_shares": "Hirshfeld's and Voronoi's, in our DFT code", "nearest_atoms_of_the_replaced_atom_Å": {"O": [2.28, 2.28, 2.28, 2.28, 2.28, 2.28]}, "by_charge": {"+2": {"nearest_atoms_Å": {"O": [2.05, 2.05, 2.05, 2.05, 2.05]}, "guest_off_its_site_Å": 0.0, "largest_move_of_a_host_atom_Å": 0.25, "the_cell's_moment_μB": 0, "highest_filled_orbital": {"eV": -0.12, "percent_on_the_guest": 0}, "lowest_empty_orbital": {"eV": 1.96, "percent_on_the_guest": 30}}, "+1": {"nearest_atoms_Å": {"O": [2.08, 2.08, 2.08, 2.08, 2.34, 2.34]}, "guest_off_its_site_Å": 0.0, "largest_move_of_a_host_atom_Å": 0.21, "the_cell's_moment_μB": 1, "moment_on_the_guest_μB": 0.25, "highest_filled_orbital": {"eV": 0.15, "percent_on_the_guest": 2}, "lowest_empty_orbital": {"eV": 1.98, "percent_on_the_guest": 26}}, "0": {"nearest_atoms_Å": {"O": [2.27, 2.27, 2.27, 2.27, 2.27, 2.27]}, "guest_off_its_site_Å": 0.0, "largest_move_of_a_host_atom_Å": 0.03, "the_cell's_moment_μB": 2, "moment_on_the_guest_μB": 0.7, "highest_filled_orbital": {"eV": 0.28, "percent_on_the_guest": 22}, "lowest_empty_orbital": {"eV": 2.5, "percent_on_the_guest": 36}}, "-1": {"no_atom_moved_in_this_functional": true, "nearest_atoms_Å": {"O": [2.28, 2.28, 2.3, 2.3, 2.58, 2.6]}, "guest_off_its_site_Å": 0.01, "largest_move_of_a_host_atom_Å": 0.31, "the_cell's_moment_μB": 1, "moment_on_the_guest_μB": 0.46, "highest_filled_orbital": {"eV": 0.82, "percent_on_the_guest": 26}, "lowest_empty_orbital": {"eV": 2.83, "percent_on_the_guest": 46}}, "-2": {"nearest_atoms_Å": {"O": [2.49, 2.5, 2.5, 2.56, 2.56, 2.58]}, "guest_off_its_site_Å": 0.08, "largest_move_of_a_host_atom_Å": 0.27, "the_cell's_moment_μB": 0, "highest_filled_orbital": {"eV": 1.24, "percent_on_the_guest": 44}, "lowest_empty_orbital": {"eV": 6.01, "percent_on_the_guest": 7}}}}, "DD-RSH-CAM": {"moments_and_shares": "Hirshfeld's and Voronoi's, in our DFT code", "nearest_atoms_of_the_replaced_atom_Å": {"O": [2.28, 2.28, 2.28, 2.28, 2.28, 2.28]}, "by_charge": {"+2": {"nearest_atoms_Å": {"O": [2.58, 2.58]}, "guest_off_its_site_Å": 0.0, "largest_move_of_a_host_atom_Å": 0.3, "the_cell's_moment_μB": 0, "highest_filled_orbital": {"eV": -0.12, "percent_on_the_guest": 0}, "lowest_empty_orbital": {"eV": 4.08, "percent_on_the_guest": 7}}, "+1": {"nearest_atoms_Å": {"O": [2.05, 2.05, 2.05, 2.05, 2.58, 2.62]}, "guest_off_its_site_Å": 0.01, "largest_move_of_a_host_atom_Å": 0.35, "the_cell's_moment_μB": 1, "moment_on_the_guest_μB": 0.03, "highest_filled_orbital": {"eV": 0.2, "percent_on_the_guest": 6}, "lowest_empty_orbital": {"eV": 4.17, "percent_on_the_guest": 7}}, "0": {"nearest_atoms_Å": {"O": [2.26, 2.26, 2.26, 2.26, 2.26, 2.26]}, "guest_off_its_site_Å": 0.0, "largest_move_of_a_host_atom_Å": 0.03, "the_cell's_moment_μB": 2, "moment_on_the_guest_μB": 0.7, "highest_filled_orbital": {"eV": 0.59, "percent_on_the_guest": 3}, "lowest_empty_orbital": {"eV": 4.19, "percent_on_the_guest": 37}}, "-1": {"nearest_atoms_Å": {"O": [2.26, 2.26, 2.28, 2.29, 2.58, 2.59]}, "guest_off_its_site_Å": 0.0, "largest_move_of_a_host_atom_Å": 0.31, "the_cell's_moment_μB": 1, "moment_on_the_guest_μB": 0.52, "highest_filled_orbital": {"eV": 0.79, "percent_on_the_guest": 19}, "lowest_empty_orbital": {"eV": 4.76, "percent_on_the_guest": 53}}, "-2": {"nearest_atoms_Å": {"O": [2.51, 2.52, 2.52, 2.57, 2.57, 2.59]}, "guest_off_its_site_Å": 0.06, "largest_move_of_a_host_atom_Å": 0.28, "the_cell's_moment_μB": 0, "highest_filled_orbital": {"eV": 1.06, "percent_on_the_guest": 33}, "lowest_empty_orbital": {"eV": 7.47, "percent_on_the_guest": 6}}, "-4": {"nearest_atoms_Å": {"O": [2.72, 2.74, 2.76, 3.16, 3.16, 3.17], "Y": [3.12, 3.12, 3.12]}, "guest_off_its_site_Å": 1.03, "largest_move_of_a_host_atom_Å": 0.75, "the_cell's_moment_μB": 0, "highest_filled_orbital": {"eV": 4.66, "percent_on_the_guest": 40}, "lowest_empty_orbital": {"eV": 7.62, "percent_on_the_guest": 3}}}}}, "structure": {"host": {"relaxed_in": "r²SCAN", "relaxed_by": "our DFT code", "cell": {"a": 10.609}, "sites": [["Y", "8a", 0, 0, 0], ["Y", "24d", 0.2826, 0, 0.25], ["O", "48e", 0.0983, 0.1408, 0.6299]], "starting_structure": "a measured one from the Crystallography Open Database"}, "defect_in_r²SCAN": {"supercell_vectors_Å": [[0.0, 0.0, -10.609], [0.0, 10.609, 0.0], [10.609, 0.0, 0.0]], "the_16_nearest_atoms_from_the_guest_by_charge_Å": {"+2": [["O", -1.29, 0.9, -1.36], ["O", -1.35, -1.3, 0.9], ["O", 1.3, -0.9, 1.36], ["O", 1.36, 1.29, -0.9], ["O", -0.9, 1.36, 1.3], ["O", 0.91, -1.37, -1.3], ["Y", -2.66, 2.28, 0.02], ["Y", -2.29, -0.02, 2.66], ["Y", -0.02, 2.65, -2.29], ["Y", 0.02, -2.66, 2.29], ["Y", 2.29, 0.01, -2.66], ["Y", 2.66, -2.29, -0.02], ["Y", 0.06, 2.66, 3.0], ["Y", 2.67, 3.0, 0.05], ["Y", 3.0, 0.05, 2.66], ["Y", -3.0, -0.06, -2.67]], "+1": [["O", 0.92, -1.35, -1.31], ["O", -0.92, 1.35, 1.31], ["O", -1.28, 0.93, -1.38], ["O", 1.28, -0.93, 1.38], ["O", -1.53, -1.42, 1.07], ["O", 1.53, 1.42, -1.07], ["Y", -2.63, 2.28, 0.02], ["Y", 2.64, -2.27, -0.02], ["Y", -0.02, -2.66, 2.29], ["Y", 0.02, 2.66, -2.29], ["Y", -2.3, -0.04, 2.66], ["Y", 2.3, 0.04, -2.66], ["Y", -0.04, -2.65, -2.99], ["Y", 0.04, 2.65, 2.99], ["Y", -2.99, -0.04, -2.65], ["Y", 2.99, 0.05, 2.65]], "0, not settled": [["O", 1.03, -1.49, -1.38], ["O", -1.03, 1.49, 1.38], ["O", -1.49, -1.38, 1.03], ["O", 1.49, 1.38, -1.03], ["O", -1.38, 1.04, -1.49], ["O", 1.38, -1.03, 1.49], ["Y", -2.64, 2.29, 0.0], ["Y", 2.29, 0.0, -2.64], ["Y", -2.28, 0.0, 2.64], ["Y", 2.64, -2.29, 0.0], ["Y", 0.0, 2.64, -2.29], ["Y", 0.0, -2.64, 2.29], ["Y", -2.99, -0.02, -2.65], ["Y", -0.02, -2.65, -2.99], ["Y", -2.65, -2.99, -0.02], ["Y", 0.02, 2.65, 2.99]], "-1": [["O", -1.39, 1.05, -1.47], ["O", 1.39, -1.04, 1.47], ["O", -1.52, -1.36, 1.06], ["O", 1.52, 1.37, -1.06], ["O", 1.22, -1.69, -1.52], ["O", -1.23, 1.7, 1.53], ["Y", 0.0, -2.61, 2.28], ["Y", 0.0, 2.62, -2.27], ["Y", 2.29, -0.04, -2.63], ["Y", -2.29, 0.06, 2.64], ["Y", 2.65, -2.3, -0.02], ["Y", -2.65, 2.31, 0.03], ["Y", -2.98, -0.01, -2.63], ["Y", -2.64, -2.98, -0.01], ["Y", 2.98, 0.01, 2.64], ["Y", 2.64, 2.99, 0.01]], "-2": [["O", 1.44, -1.24, 1.59], ["O", 1.61, 1.43, -1.24], ["O", -1.24, 1.61, 1.44], ["O", -1.52, 1.14, -1.69], ["O", -1.69, -1.53, 1.15], ["O", 1.17, -1.71, -1.54], ["Y", -2.33, -0.02, 2.58], ["Y", -0.01, 2.58, -2.34], ["Y", -2.66, 2.25, -0.07], ["Y", -0.06, -2.67, 2.24], ["Y", 2.59, -2.35, -0.03], ["Y", 2.26, -0.08, -2.68], ["Y", -0.05, 2.6, 2.95], ["Y", 2.96, -0.06, 2.6], ["Y", 2.61, 2.94, -0.06], ["Y", -3.03, -0.04, -2.7]]}}}, "notes": {"on all the methods": ["Charges from +2 to −4 were calculated, in a supercell of 80 atoms whose images lie 10.6 Å apart. There, at one mean-value k-point, away from Γ, VASP relaxed 127 defect structures with PBEsol, and then, with r²SCAN, the best at each charge that the defect held. A relaxation stops, often at its first step in the second functional, once it is predicted to gain under 4 meV more in the first or 8 meV in the second (16 after its first step), and that gain is counted. One that runs out of steps may have up to 50 meV left. The size correction (after Kumagai and Oba) uses a static permittivity of 12.8. Of the structures in PBEsol, 44 began from random distortions on the reported site, at charges of +2, +1, 0, −1, −2, −3 and −4, and one of these came to no usable end. Where PBEsol left other forms near the best there, the lowest few were relaxed in r²SCAN too. Last, ten in PBEsol began from the best structure of a nearby charge. That stage found no clearly lower state that is counted. Each of two sites of Y had its own search through the charges. The numbers here are for the site Y1, on which the defect costs least in r²SCAN, to within 0.05 eV, at a charge of 0.", "The levels on the other site are only for information, and are from r²SCAN's energies in the first supercell, counted from HSE06's valence-band top. On Y2 it costs 0.06 eV more in mid-gap, and has (+2/+1) at 0.54 eV; (+1/0) at 1.10 eV; (0/−1) at 1.96 eV; (−1/−2) at 2.75 eV.", "Only the nearest neighbours are listed, so longer bonds may be left out.", "An element's sites are numbered in the order in which the structure lists them.", "Every value leaves out spin–orbit coupling, which in r²SCAN hardly changes the host's gap.", "The host was relaxed with its symmetry kept. On a coarser k-mesh that both codes took, VASP's gap with the supercell's PAW files differs from our DFT code's in HSE06 by −0.007 eV (−0.1%), and in DD-RSH-CAM by −0.018 eV (−0.3%).", "DD-RSH-CAM's share of exact exchange comes from the electronic permittivity in r²SCAN, and wasn't made self-consistent. Fitted to the screening in the random-phase approximation on r²SCAN's bands, its inverse range is 1.37 Å⁻¹.", "The search can still miss a lower structure. In 91 settled defects of a random sample, twelve further random starting structures at each charge that they held lowered the least energy at some Fermi level by over 0.1 eV in 11, in r²SCAN's first supercell. The median of those falls was 0.4 eV (17% of the gap), and the largest 1.9 eV. Counting unstable charges too, 27 of 424 states fell by over 0.1 eV. This record's values include no such further random structures.", "To scale any error here, 0.1 eV is 1.8% of this crystal's gap in HSE06. The tests and other runs of ours that the methods' notes cite mostly used earlier builds of the programs."], "on r²SCAN": ["Aligned by the mean electrostatic potential, HSE06's valence-band top lies 0.74 eV below r²SCAN's, and its conduction-band bottom 0.24 eV above r²SCAN's, whose gap is 4.67 eV with the supercell's settings. Unless it is said below, a deep level stays put while those edges move, so its depth changes by that edge's shift.", "With r²SCAN, VASP also relaxed the states that are stable or nearly so in a larger supercell, of 160 atoms whose images lie 15.0 Å apart, and corrected them likewise. That changed their energies by +0.01 eV at +2, +0.02 eV at +1, 0.00 eV at 0, −0.01 eV at −1, 0.00 eV at −2, −0.06 eV at −3 and −0.13 eV at −4. The results include those changes, while the structures and the relaxation that follows a capture are the first cell's. Any other charge takes the change of the nearest one that was repeated.", "At a charge of −2, it has 6 O at 2.48 to 2.58 Å, where Y had 6 O at 2.28 Å. At a charge of −1, with one unpaired electron and 43% of the atoms' spin on one Ag, it has 6 O at 2.28 to 2.60 Å, where Y had 6 O at 2.28 Å. At a charge of 0, with two unpaired electrons and 35% of the atoms' spin on one Ag, it has 6 O at 2.28 Å, where Y had 6 O at 2.28 Å. At a charge of +1, with one unpaired electron and 77% of the atoms' spin on one Ag and two O, it has 6 O at 2.10 to 2.35 Å, where Y had 6 O at 2.28 Å. At a charge of +2, it has 6 O at 2.08 Å, where Y had 6 O at 2.28 Å.", "At a charge of −4 it or the atoms near it can rearrange, but the best such structure that was found misses being stable by 0.02 eV where it comes nearest: it has 6 O at 2.72 to 3.17 Å and 3 Y at 3.08 Å, where Y had 6 O at 2.28 Å, and lies 1.1 Å off the site, and 3 O atoms have moved 0.7 to 0.8 Å away from the defect's site.", "At a charge of −1 the defect can capture an electron from the conduction-band bottom, which frees 3.00 eV. The atoms then move, by 2.4 amu^½ Å in mass-weighted distance, and give 1.14 eV to phonons, so the emission peaks at 1.86 eV. Of that relaxation, 0.32 eV is the correction for the cell's size, mostly for the ions' polarisation beyond it. The motion and its forces are only those within the cell. By the forces that set off that motion, the phonons' mean energy is 52 meV, and so the Huang–Rhys factor is 22. That makes the band 0.57 eV wide at half its height in the cold, and 0.66 eV at 300 K. The two states' parabolas cross 0.76 eV up, which is the classical barrier to capture without light. Any error in HSE06's gap passes into these energies. Stiff modes rule the phonons' mean energy, so the Huang–Rhys factor is a lower bound. This isn't the light of a transition within Ag's own d or f shells, which wasn't calculated. The electron is taken from its band's edge, though by this method it first traps itself in this crystal, by perhaps 0.41 eV, which would lower the zero-phonon line by as much. In our tests of an earlier version of this method in GaN, emission peaks were 0.15 to 0.9 eV too low, or 4 to 26% of its gap.", "Where Ag has a partly filled d or f shell, its levels are less sure, since r²SCAN misplaces such a shell. The spin isn't settled, since in the first supercell, with no unpaired electrons the charge of 0 lies only about 0.10 eV higher than with two.", "O₂ is taken as no richer than at 1000 K and 1 bar, and all else is at 0 K. With the Fermi level less than 2.08 eV below the conduction-band bottom its energy is below zero, so it would form until it had pushed the Fermi level back.", "The size correction reaches 2.1 eV in the first supercell, so the energy at a charge of −4 is less sure. HSE06 often makes so wide a gap too narrow, by a few tenths of an eV or, in the widest, by over 2 eV, so levels may lie further from one edge or both than is given, and one just inside the true gap may be missed. The edges' error also passes into the formation energies of charged states, and of those with a shallow or localised carrier.", "The chemical potentials rest on energies at 0 K in r²SCAN, by our DFT code, of the elements, the host and any competing phases, each relaxed within its symmetry and searched for lower magnetic states in small cells. Those phases were picked from lists of known and predicted crystals by earlier calculations and learned potentials' estimates, so one may have been missed. Unmeasured cells that seem to be only the host with a little of the guest weren't counted."], "on HSE06": ["Our DFT code then relaxed the perfect cell and eleven of the defect's structures in HSE06, on the same lattice. The perfect cell's atoms hardly moved. The valence-band top and the gap of 5.65 eV are HSE06's by our DFT code for the crystal's own cell, whose atoms were relaxed likewise, but on a k-mesh and with its symmetry kept. That hardly changed the gap.", "At each structure's end our DFT code searched for a lower electronic state, with the net spin free. The atoms were held in that search, so it can miss a state that is lower only once they have moved. For the states that count it found none more than 0.03 eV lower.", "At a charge of +2 the defect was also relaxed from the structure and spin that it has in DD-RSH-CAM, which gave no clearly lower state that it holds tightly. At a charge of +1 the defect was also relaxed from the structure and spin that it has in DD-RSH-CAM, which gave no clearly lower state that it holds tightly.", "With r²SCAN, VASP also relaxed the states that are stable or nearly so in a larger supercell, of 160 atoms whose images lie 15.0 Å apart, and corrected them likewise. That changed their energies by +0.01 eV at +2, +0.02 eV at +1, 0.00 eV at 0, −0.01 eV at −1, 0.00 eV at −2, −0.06 eV at −3 and −0.13 eV at −4. HSE06 wasn't run in that cell, and its energies at those charges are given the same changes. Any other charge takes the change of the nearest one that was repeated.", "Counting from the valence-band top, the study from r²SCAN's energies, in the same gap, has (+2/+1) at 0.84 eV; (+1/0) at 1.27 eV; (0/−1) at 2.03 eV; (−1/−2) at 2.66 eV.", "At a charge of −2, it has 6 O at 2.49 to 2.58 Å, where Y had 6 O at 2.28 Å. At a charge of −1, with one unpaired electron and 45% of the atoms' spin on one Ag, it has 6 O at 2.28 to 2.60 Å, where Y had 6 O at 2.28 Å. At a charge of 0, with two unpaired electrons and 35% of the atoms' spin on one Ag, it has 6 O at 2.27 Å, where Y had 6 O at 2.28 Å. At a charge of +1, with one unpaired electron and 80% of the atoms' spin on two O and one Ag, it has 6 O at 2.08 to 2.34 Å, where Y had 6 O at 2.28 Å. At a charge of +2, it has 6 O at 2.05 Å, where Y had 6 O at 2.28 Å.", "At a charge of −4 it can rearrange, but the best such structure that was found misses being stable by 0.12 eV where it comes nearest: it has 6 O at 2.73 to 3.16 Å and 3 Y at 3.10 Å, where Y had 6 O at 2.28 Å, and lies 1.0 Å off the site, and 3 O atoms have moved 0.7 to 0.8 Å away from the defect's site.", "The defect's own relaxation in HSE06 gained 0.05 eV at +2, 0.02 eV at +1, 0.01 eV at 0, 0.00 eV at −1, 0.01 eV at −2, 0.01 eV at −3 and 0.01 eV at −4.", "Of that relaxation, 0.34 eV is the correction for the cell's size, mostly for the ions' polarisation beyond it. The motion and its forces are only those within the cell. By the forces that set off that motion, the phonons' mean energy is 54 meV, and so the Huang–Rhys factor is 24. That makes the band 0.62 eV wide at half its height in the cold, and 0.70 eV at 300 K. The two states' parabolas cross 0.78 eV up, which is the classical barrier to capture without light. Any error in HSE06's gap passes into these energies. Stiff modes rule the phonons' mean energy, so the Huang–Rhys factor is a lower bound. This isn't the light of a transition within Ag's own d or f shells, which wasn't calculated. This hybrid's light, as it's calculated here, wasn't checked against measurement.", "Where Ag has a partly filled d or f shell, its levels are less sure, since its starting structures and spins come from semilocal functionals, and a hybrid too can misplace such a shell.", "HSE06 often makes so wide a gap too narrow, by a few tenths of an eV or, in the widest, by over 2 eV, so levels may lie further from one edge or both than is given, and one just inside the true gap may be missed."], "on DD-RSH-CAM": ["Our DFT code then relaxed the perfect cell and eleven of the defect's structures in DD-RSH-CAM, on the same lattice. The perfect cell's atoms moved by up to 0.01 Å, which gained 0.03 eV, and the defect's structures were given the same moves beforehand. The valence-band top and the gap of 7.08 eV are DD-RSH-CAM's by our DFT code for the crystal's own cell, whose atoms were relaxed likewise, but on a k-mesh and with its symmetry kept. That hardly changed the gap. DD-RSH-CAM's share of exact exchange falls from 100% at short range to 27% at long range, which is the inverse of the crystal's electronic permittivity, and is half way between at 0.3 Å.", "At each structure's end our DFT code searched for a lower electronic state, with the net spin free. The atoms were held in that search, so it can miss a state that is lower only once they have moved. At a charge of +2 the state that counts is that search's, with opposed moments and no net spin, and lies 0.89 eV below the state with no net spin from which the search began, which is part of its gain on relaxing.", "At a charge of +2 the defect was also relaxed from the structure and spin that it has in HSE06, which gave no clearly lower state that it holds tightly. At a charge of +1 the defect was also relaxed from the structure and spin that it has in HSE06, which gave no clearly lower state that it holds tightly.", "With r²SCAN, VASP also relaxed the states that are stable or nearly so in a larger supercell, of 160 atoms whose images lie 15.0 Å apart, and corrected them likewise. That changed their energies by +0.01 eV at +2, +0.02 eV at +1, 0.00 eV at 0, −0.01 eV at −1, 0.00 eV at −2, −0.06 eV at −3 and −0.13 eV at −4. DD-RSH-CAM wasn't run in that cell, and its energies at those charges are given the same changes. Any other charge takes the change of the nearest one that was repeated.", "As the Fermi level rises through the gap, the defect's charge goes from +2 to +1, then 0, then −1, then −2, then −4. (+2/+1) lies 1.78 eV above the valence-band top and 5.31 eV below the conduction-band bottom. (+1/0) lies 1.90 eV above the valence-band top and 5.18 eV below the conduction-band bottom. (0/−1) lies 2.46 eV above the valence-band top and 4.62 eV below the conduction-band bottom. (−1/−2) lies 3.17 eV above the valence-band top and 3.91 eV below the conduction-band bottom. (−2/−4) lies 6.86 eV above the valence-band top and 0.22 eV below the conduction-band bottom. It takes more than one electron at once (negative U), and there the charge −3 lies 0.12 eV higher.", "Counting from the valence-band top, the study from r²SCAN's energies, in HSE06's gap of 5.7 eV, has (+2/+1) at 0.84 eV; (+1/0) at 1.27 eV; (0/−1) at 2.03 eV; (−1/−2) at 2.66 eV. That puts (+2/+1) 4.81 eV, (+1/0) 4.39 eV, (0/−1) 3.62 eV and (−1/−2) 3.00 eV below HSE06's conduction-band bottom.", "At a charge of −2, it has 6 O at 2.51 to 2.59 Å, where Y had 6 O at 2.28 Å. At a charge of −1, with one unpaired electron and 49% of the atoms' spin on one Ag, it has 6 O at 2.26 to 2.59 Å, where Y had 6 O at 2.28 Å. At a charge of 0, with two unpaired electrons and 34% of the atoms' spin on one Ag, it has 6 O at 2.26 Å, where Y had 6 O at 2.28 Å. At a charge of −4, it has 6 O at 2.72 to 3.17 Å and 3 Y at 3.12 Å, where Y had 6 O at 2.28 Å, and lies 1.0 Å off the site, and 3 O atoms have moved 0.7 to 0.8 Å away from the defect's site. At a charge of +1, with one unpaired electron and 80% of the atoms' spin on one O, it has 4 O at 2.05 Å, where Y had 6 O at 2.28 Å (of which 2 O are now 2.58 to 2.62 Å away).", "The defect's own relaxation in DD-RSH-CAM gained 1.01 eV at +2, 0.35 eV at +1, 0.01 eV at 0, 0.01 eV at −1, 0.02 eV at −2, 0.07 eV at −3 and 0.05 eV at −4.", "At a charge of −1 the defect can capture an electron from the conduction-band bottom, which frees 3.91 eV. The atoms then move, by 2.8 amu^½ Å in mass-weighted distance, and give 1.51 eV to phonons, so the emission peaks at 2.39 eV. Of that relaxation, 0.34 eV is the correction for the cell's size, mostly for the ions' polarisation beyond it. The motion and its forces are only those within the cell. By the forces that set off that motion, the phonons' mean energy is 56 meV, and so the Huang–Rhys factor is 27. That makes the band 0.68 eV wide at half its height in the cold, and 0.77 eV at 300 K. The two states' parabolas cross 0.95 eV up, which is the classical barrier to capture without light. Any error in DD-RSH-CAM's gap passes into these energies. Stiff modes rule the phonons' mean energy, so the Huang–Rhys factor is a lower bound. This isn't the light of a transition within Ag's own d or f shells, which wasn't calculated. This hybrid's light, as it's calculated here, wasn't checked against measurement.", "Where Ag has a partly filled d or f shell, its levels are less sure, since its starting structures and spins come from semilocal functionals, and a hybrid too can misplace such a shell. That near the conduction-band bottom, and at so high a charge, (−2/−4) may not lie in the gap at all, given the error of the correction for the cell's size.", "The charge +1 is stable by only 0.06 eV, which is within this method's error, so it may not be stable at all. In the study in r²SCAN, the last electron at a charge of −4 is bound hardly more deeply, if at all, than one that traps itself in the perfect crystal, which gains perhaps 0.41 eV with its self-interaction avoided. So it may belong or pass to the host, and that charge may not be stable. In our tests on oxides of Zn, Cd or main-group metals, DD-RSH-CAM's gap was usually wider than the measured one, in nine of them by 0.7 eV on average. So this gap may be too wide, and levels may lie nearer one edge or both than is given.", "The search can miss holes that are trapped on separate anions, and the hybrid was given a further start for them only where its notes say so, on one choice of atoms. So a state with several holes may lie lower than any here, by some tenths of an eV or more, which would move or add levels on the valence band's side."]}, "run_times": ["HSE06 single point, with a search for lower states, in our DFT code, 2 runs (80 atoms): 269 to 388 s each on 8 vCPUs (AMD EPYC, Intel Xeon).", "HSE06 relaxation, with a search for lower states, in our DFT code, 13 runs (80 atoms): 232 to 11,512 s each on 8 vCPUs (AMD EPYC, Intel Xeon).", "HSE06 band edges of the host in our DFT code (40 atoms): 54 s on 16 vCPUs (AMD EPYC).", "HSE06 relaxation of the host's own cell in our DFT code (40 atoms): 318 s on 8 vCPUs (Intel Xeon).", "HSE06 band edges of the host in our DFT code (40 atoms): 151 s on 8 vCPUs (Intel Xeon).", "DD-RSH-CAM single point, with a search for lower states, in our DFT code, 2 runs (80 atoms): 313 to 528 s each on 8 vCPUs (AMD EPYC).", "DD-RSH-CAM relaxation, with a search for lower states, in our DFT code, 13 runs (80 atoms): 414 to 20,409 s each on 8 vCPUs (AMD EPYC, Intel Xeon).", "DD-RSH-CAM band edges of the host in our DFT code (40 atoms): 93 s on 16 vCPUs (AMD EPYC).", "DD-RSH-CAM relaxation of the host's own cell in our DFT code (40 atoms): 278 s on 8 vCPUs (AMD EPYC).", "DD-RSH-CAM band edges of the host in our DFT code (40 atoms): 675 s on 8 vCPUs (Intel Xeon).", "HSE06 single point of a reference in our DFT code, 2 runs (1 to 2 atoms): 16 to 32 s each on 8 vCPUs (AMD EPYC).", "r²SCAN single point, with a search for lower states, in our DFT code, 6 runs (80 atoms): 51 to 591 s each on 8 vCPUs (AMD EPYC, Intel Xeon).", "r²SCAN single point of a reference in our DFT code, 2 runs (1 to 2 atoms): 4 to 11 s each on 8 vCPUs (AMD EPYC, Intel Xeon).", "G₀W₀ of the host in our DFT code (40 atoms): 73 s on 16 vCPUs (Intel Xeon).", "G₀W₀ of a doped supercell in our DFT code, 2 runs (80 atoms): 128 to 136 s each on 16 vCPUs (Intel Xeon)."]}